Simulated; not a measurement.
{"formula": "Ti3Sb", "space_group": "Pm-3n", "property": "dilute substitutional solute", "of": {"solute": "Al"}, "method": {"name": "r²SCAN supercell, relaxed in a fixed cell and corrected for its strain", "program": "dft", "known_error": "In pure non-magnetic metals, plain r²SCAN missed 22 measured heats of solution by 0.13 eV on average and up to 0.5, 32 changes of volume by 0.6 Å³ and up to 3.8, with transition metals' the worst, and 18 bindings with a vacancy by 0.07 eV and up to 0.2, and all three heats at saturation were 0.3 to 0.7 eV too high; no compound was checked; no magnet was checked in this functional."}, "notes": ["One atom of Al took the place of one of Sb or Ti in a ferromagnetic supercell of 64 atoms that repeats every 10.5 Å, and the atoms were relaxed in the fixed cell. Each of two unlike sites was calculated.", "The values leave out spin–orbit coupling.", "The remaining notes are on the crystal's structure and ground state.", "r²SCAN can give a metal moments that are too large, or that the real one lacks, and can choose the wrong order."], "caution": "The crystal's structure or ground state is in some doubt; see the notes after the results.", "structure": {"cell": {"a": 5.227}, "sites": [["Ti", "6c", 0.25, 0, 0.5], ["Sb", "2a", 0, 0, 0]], "relaxed_in": "r²SCAN", "starting_structure": "a measured one from the Crystallography Open Database"}, "values": {"replaces": "Sb", "heat_of_solution_from_its_element_eV": -0.88, "chemical_potential_of_the_replaced_atom_for_that_heat_from_its_element_eV": -1.78, "heat_of_solution_at_saturation_eV": 0.31, "change_of_volume_Å3_per_solute_atom": -1.9}, "ground_state": {"method": "r²SCAN", "program": "dft", "energy_above_hull_meV_per_atom": 0, "magnetic_order": "ferromagnetic"}, "notes_on_the_results": {"notes": ["Its heat of solution on Sb is −0.88 eV, counted from fcc Al (space group Fm-3m), so dissolving it gives off heat. That is for the growth of the host that favours the solute most, with a chemical potential, counted from the element at 0 K, of −1.78 eV for Sb, in equilibrium with elemental Ti. The heat would be 0.29 eV on Ti, in the growth that favours each. So those differences needn't be site preferences. The Al prefers the site of Sb to that of Ti by 1.29 eV where the host is grown poorest in Sb, and the site of Sb to that of Ti by 0.80 eV where it is poorest in Ti. At saturation the heat on Sb is 0.31 eV, with chemical potentials, counted from the elements at 0 K, of −1.04 eV for Al and −1.63 eV for Sb, in equilibrium with solid Ti₃Al from the Materials Project. The higher the heat at saturation, the less dissolves.", "With the Al on Sb, relaxing moves the nearest atoms: 12 Ti by 0.04 Å inwards. The Al stays on the site, and as nearest neighbours has 12 Ti at 2.88 Å. By the cell's stress and the host's bulk modulus, each atom of Al would shrink the crystal by 1.9 Å³, or 11% of a mean atom's volume. The Al has next to no moment. It changes the crystal's net moment by +1.34 μB.", "On Ti the Al would change the volume by −1.7 Å³, and has 2 Ti at 2.62 Å and 4 Sb at 3.00 Å.", "No site between the atoms was calculated. Each cell was relaxed again after the Al had been pushed 0.3 Å off its place, so that no symmetry could hold it. That gained no more than 0.02 eV. A lower form may still have been missed. Zero-point motion and the entropy of vibrations are left out.", "The remaining notes are on the crystal's structure and ground state.", "Learned potentials relaxed some other structures of this formula and put them higher, and DFT didn't calculate them, so one may still be lower."]}, "run_times": {"this_property": ["Choice of a supercell: 3 s on 16 vCPUs (AMD EPYC).", "r²SCAN single point, 3 runs (8 atoms, 1,024 k-points, spin-polarised): 25 to 29 s each on 4 vCPUs (AMD EPYC), summing to 80 s.", "r²SCAN single point, 2 runs (64 atoms, 128 k-points, spin-polarised): 3.3 to 5.5 min each on 16 vCPUs (AMD EPYC).", "r²SCAN relaxation in a fixed cell, 6 runs (64 atoms, 3×3×3 k-mesh, spin-polarised): from 51 s (3 steps) to 10 min (5 steps) on 16 vCPUs (AMD EPYC), summing to 23 min.", "Together these used 8.6 vCPU-hours.", "Its runs, timed or not, include those on the perfect crystal, but not any shared ones behind its elements' energies and its competing phases."]}}